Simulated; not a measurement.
{"formula": "LaRhGe2", "space_group": "Immm", "property": "electric field gradients and quadrupole couplings", "method": {"name": "r²SCAN", "program": "dft", "known_error": "In our tests on 74 crystals, 83 quadrupole couplings of various elements lay typically 10% from the measured ones, and within 25% four times in five, though small ones can be far off."}, "notes": ["The gradients are for atoms at rest. Vzz is the tensor's principal value of largest size. A coupling is the size of eQVzz/h, for the isotope's tabulated quadrupole moment Q (Stone, IAEA, INDC(NDS)-0833, 2021). A site's number counts its element's sites in the structure's order."], "caution": "Some of these results are doubtful; see the notes after them.", "structure": {"cell": {"a": 4.446, "b": 9.048, "c": 16.286}, "sites": [["La", "4g", 0, 0.24, 0], ["La", "4i", 0, 0, 0.2085], ["Rh", "8l", 0, 0.2452, 0.3524], ["Ge", "4i", 0, 0, 0.4213], ["Ge", "4j", 0.5, 0, 0.0771], ["Ge", "8l", 0, 0.3455, 0.1958]], "relaxed_in": "r²SCAN", "starting_structure": "a calculated one from the Alexandria database"}, "values": {"sites": {"La1": {"Vzz_1e21_V_per_m2": 7.94, "asymmetry": 0.83, "Vzz_axis": "along b", "isotope": "139La", "quadrupole_coupling_size_MHz": 39.6, "highest_NQR_line_MHz": 7.85}, "La2": {"Vzz_1e21_V_per_m2": -3.95, "asymmetry": 0.63, "Vzz_axis": "along b (towards a neighbouring Ge)", "isotope": "139La", "quadrupole_coupling_size_MHz": 19.7, "highest_NQR_line_MHz": 4.04}, "Rh": {"Vzz_1e21_V_per_m2": -7.14, "asymmetry": 0.78}, "Ge1": {"Vzz_1e21_V_per_m2": -13.5, "asymmetry": 0.29, "isotope": "73Ge", "quadrupole_coupling_size_MHz": 64.0, "highest_NQR_line_MHz": 10.6}, "Ge2": {"Vzz_1e21_V_per_m2": 5.11, "asymmetry": 0.66, "isotope": "73Ge", "quadrupole_coupling_size_MHz": 24.2, "highest_NQR_line_MHz": 3.89}, "Ge3": {"Vzz_1e21_V_per_m2": 12.2, "asymmetry": 0.02, "isotope": "73Ge", "quadrupole_coupling_size_MHz": 57.6, "highest_NQR_line_MHz": 9.6}}}, "ground_state": {"method": "r²SCAN", "program": "dft", "energy_above_hull_meV_per_atom": 41, "magnetic_order": "none"}, "notes_on_the_results": {"notes": ["At Rh, Ge1, Ge2 and Ge3, a coarser mesh of k-points may change the gradient by up to a quarter, or by 0.04 × 10²¹ V/m² where it is small.", "Where the asymmetry is near 1, Vzz's sign and axis say little.", "The remaining notes are on the crystal's structure and ground state.", "The crystal lies 41 meV per atom above another structure of this formula, one from the Materials Project in space group Cmcm."]}, "run_times": {"this_property": ["r²SCAN single point with electric field gradients, 2 runs (16 atoms): 18 s (288 k-points) and 39 s (648 k-points) on 16 vCPUs (Intel Xeon)."]}}